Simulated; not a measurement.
{"formula": "BiB2O4F", "space_group": "P3_2", "property": "point defect", "of": {"defect": "Be on B's site", "site": ["B", "3a", 0.017, 0.3965, 0.4506]}, "method": {"name": "DD-RSH-CAM supercell at one k-point, with the atoms held where r²SCAN left them after a search in PBEsol, and corrected for its size", "program": "VASP 6.6.1, with our DFT code for the band gap and the permittivities, and pydefect 0.10.1 for the correction", "known_error": "Four deep acceptors' levels were 0.4 to 1.2 eV deeper than measured."}, "notes": ["Charges from +1 to −1 were calculated, in a supercell of 72 atoms whose images lie 9.3 Å apart. There, at one mean-value k-point, away from Γ, VASP relaxed nine defect structures with PBEsol, and then, with r²SCAN, the best at each charge that the defect held. A relaxation stops, often at its first step in the second functional, once it is predicted to gain under 4 meV more in the first or 8 meV in the second, and that gain is counted. One that runs out of steps may have up to 50 meV left. The size correction (after Kumagai and Oba) uses a static permittivity of 12.3 to 14.9 by axis. Of two sites it is on the one that is lowest at a charge of −1, by 0.40 eV in PBEsol. Its other charges were started only there, and on another site its levels may differ.", "Only the nearest neighbours are listed, so longer bonds may be left out.", "In our tests on nine oxides of Zn, Cd or main-group metals, DD-RSH-CAM's gap was always wider than the measured one, by 0.7 eV on average. So this gap may be too wide, and levels may lie nearer one edge or both than is given.", "The remaining notes are on the crystal's structure and ground state.", "With spin–orbit coupling a gap in r²SCAN is usually too narrow, so it needn't be nearer the real one than the gap without."], "caution": "Some of these results are doubtful; see the notes after them.", "structure": {"cell": {"a": 6.722, "c": 6.47}, "sites": [["Bi", "3a", 0.0393, 0.4331, 0], ["B", "3a", 0.017, 0.3965, 0.4506], ["B", "3a", 0.0237, 0.9035, 0.0018], ["O", "3a", 0.0375, 0.0946, 0.886], ["O", "3a", 0.149, 0.5914, 0.3149], ["O", "3a", 0.1529, 0.3528, 0.6007], ["O", "3a", 0.3108, 0.1089, 0.6404], ["F", "3a", 0.5763, 0.1445, 0.9025]], "relaxed_in": "r²SCAN", "starting_structure": "a measured one from the Crystallography Open Database"}, "values": {"host_band_gap_eV": 7.4, "stable_charges": [0, -1], "further_charges_may_be_stable": true, "transition_levels": [{"charges": "0/-1", "above_valence_band_eV": 1.95, "below_conduction_band_eV": 5.45}]}, "ground_state": {"method": "r²SCAN", "program": "our DFT code", "energy_above_hull_meV_per_atom": 0, "magnetic_order": "none"}, "notes_on_the_results": {"notes": ["VASP then ran DD-RSH-CAM on two of the defect's structures and on the perfect cell, with the atoms held. Those are the states that were stable in r²SCAN or might become so, and the hybrid hasn't tested any other charge. The valence-band top is the perfect cell's highest level, moved by r²SCAN's step from its k-point to the true top, and the gap of 7.4 eV is DD-RSH-CAM's by our DFT code. These values leave out spin–orbit coupling, which narrows the ground state's gap by 0.91 eV. DD-RSH-CAM's share of exact exchange falls from 100% at short range to 28% at long range, which is the inverse of the crystal's electronic permittivity, and is half way between at 0.3 Å.", "As the Fermi level rises through the gap, the defect's charge goes from 0 to −1. (0/−1) lies 1.95 eV above the valence-band top and 5.45 eV below the conduction-band bottom. No positive state was found to be stable in the gap (but no starting structure put a second hole into the first one's distortion).", "Counting from the valence-band top, the study from r²SCAN's energies, in HSE06's gap of 6.0 eV, has (0/−1) at 1.25 eV. That puts (0/−1) 4.70 eV below HSE06's conduction-band bottom. That study's energy at a charge of 0 isn't plain r²SCAN's, whose self-interaction tends to spread a carrier. The trapped hole's energy is taken from its orbital, as calculated in the same structure without that carrier.", "At a charge of −1, it has 1 F at 1.56 Å and 3 O at 1.58 to 1.65 Å, where B had 1 F at 1.44 Å and 3 O at 1.46 Å. At a charge of 0, with one unpaired electron and 79% of the atoms' spin on one O, it has 1 F at 1.53 Å and 3 O at 1.61 to 1.67 Å, where B had 1 F at 1.44 Å and 3 O at 1.46 Å.", "At a charge of 0, DD-RSH-CAM leaves a force of 0.9 eV/Å, net of any in the perfect cell, on an atom, so that state might gain up to some tenths of an eV by relaxing. With self-interaction taken out, the study in r²SCAN traps a hole 1.25 eV from the valence-band top, at a charge of 0. Methods can differ by half an eV or more on such a carrier, even on one structure.", "The remaining notes are on the crystal's structure and ground state.", "Without spin–orbit coupling, a wide gap in r²SCAN of an oxide of Bi is typically within about 10% of the measured edge of absorption."]}, "run_times": {"this_property": ["Our DFT code, r²SCAN DFPT permittivity and Born charges with their ground state (24 atoms, 4×4×4 k-mesh, further k-points of its own for the field's response): 11 s on 16 vCPUs (AMD EPYC).", "Our DFT code, RPA@r²SCAN dielectric matrix at one q-point with its ground state (24 atoms, 3 k-points, 1,056 empty bands, 150 eV screening cutoff): 36 s on 16 vCPUs (AMD EPYC).", "Our DFT code, DD-RSH-CAM single point (24 atoms, 3×3×3 k-mesh): 43 s on 16 vCPUs (AMD EPYC).", "Our DFT code, DD-RSH-CAM's screened stand-in single point with band energies (24 atoms, 3×3×3 k-mesh, bands at 4 k-points): 90 s on 16 vCPUs (AMD EPYC).", "Our DFT code, r²SCAN single point (24 atoms, 4×4×4 k-mesh): 18 s on 4 vCPUs (AMD EPYC).", "Our DFT code, HSE06 single point with band energies (24 atoms, 3×3×3 k-mesh, bands at 4 k-points): 93 s on 16 vCPUs (AMD EPYC).", "Our DFT code, r²SCAN single point with band energies (24 atoms, 96 k-points, bands at 4 k-points): 23 s on 4 vCPUs (AMD EPYC).", "Our DFT code, r²SCAN DFPT Γ-point phonons, permittivity and Born charges with their ground state (24 atoms, 4×4×4 k-mesh, further k-points of its own for the field's response): 48 s on 16 vCPUs (AMD EPYC).", "pydefect, finite-size charge corrections, 16 runs: 2 to 5 s each on 4 vCPUs (AMD EPYC), summing to 45 s.", "Its runs, timed or not, include those on the perfect crystal, and the semilocal search for the defect's structures."]}}